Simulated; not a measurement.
{"formula": "FeBr2·4H2O", "space_group": "P2_1/c", "property": "effective masses", "method": {"name": "r²SCAN+U+rVV10 without spin–orbit coupling or phonons, as the bare bands' conductivity masses, averaged over each edge's carriers at 300 K", "program": "The DFT code and BoltzTraP2 26.3.1"}, "notes": ["A carrier's mass is the harmonic mean over directions.", "The distance to the next band is the least at one k-point, among the states within 0.1 eV of the edge.", "A density-of-states mass is that of one band with both spins which would hold as many carriers.", "The moments are held in their order, which a real crystal may have lost at 300 K. Another order, even of nearly the same energy, can halve or double a heavy mass.", "Values are capped at 50 mₑ. A heavier mass is only rough, and the interpolation's noise can make it far too light.", "These masses can depend strongly on the U, and with the same U two codes differed by a quarter in one of our tests. Real carriers in such a crystal may hop as small polarons, which are left out.", "Coordinates of k are in the reciprocal axes of the conventional cell.", "The remaining notes are on the crystal's structure and ground state.", "In our tests on oxides, the gap in r²SCAN with a U missed measured ones by 0.5 eV on average, and was about as often too wide as too narrow.", "r²SCAN+U+rVV10 can choose the wrong magnetic order, or give one to a crystal that really has none."], "caution": "Some of these results are doubtful; see the notes after them.", "structure": {"cell": {"a": 6.114, "b": 6.973, "c": 8.609, "beta": 110.57}, "sites": [["Fe", "2a", 0, 0, 0], ["O", "4e", 0.0006, 0.0002, 0.246], ["O", "4e", 0.2351, 0.2263, 0.0582], ["H", "4e", 0.1076, 0.5681, 0.213], ["H", "4e", 0.1099, 0.5671, 0.8409], ["H", "4e", 0.3406, 0.2341, 0.9954], ["H", "4e", 0.3402, 0.2343, 0.1738], ["Br", "4e", 0.3405, 0.7373, 0.0848]], "relaxed_in": "r²SCAN+U+rVV10 (U = 2.5 eV on Fe)", "starting_structure": "a calculated one from the Materials Project"}, "values": {"electron_mass_mₑ": 27, "electron_masses_by_direction_mₑ": {"along b": 16, "along a": 33, "normal to the ab plane": "over 50"}, "electron_density_of_states_mass_mₑ": 11, "effective_density_of_conduction_states_at_300_K_per_cm3": 9.1e+20, "conduction_bottom_at": "Γ", "distance_to_the_next_conduction_band_of_its_spin_eV": 0.0, "distance_to_the_conduction_bottom_of_the_other_spin_eV": 0.0, "hole_mass_mₑ": 8.7, "hole_masses_by_direction_mₑ": {"along c": 4.2, "along b": 9.6, "normal to the bc plane": "over 50"}, "hole_density_of_states_mass_mₑ": 6.8, "effective_density_of_valence_states_at_300_K_per_cm3": 4.5e+20, "valence_top_at": "zone-boundary point k = (0.5, 0, 0)", "distance_to_the_next_valence_band_of_its_spin_eV": 0.0, "distance_to_the_valence_top_of_the_other_spin_eV": 0.81}, "ground_state": {"method": "r²SCAN+U+rVV10", "program": "dft", "energy_above_hull_meV_per_atom": 0, "magnetic_order": "ferromagnetic", "kind_of_order_is_decided_in_this_method": false}, "notes_on_the_results": {"notes": ["Electrons, whose edge lies at Γ: 15.9 mₑ along b, 33.4 along a and 60 normal to the ab plane, with a harmonic mean of 27.4. Their density-of-states mass, that of one band with both spins which would hold as many carriers as all their valleys do, is 11.0 mₑ. At the edge's own wavevector, the next band of its spin lies 0.04 eV higher. Among the states within 0.1 eV of the edge, that vertical distance falls to zero. The other spin's edge lies at about the same level.", "The valence band comes within 0.02 eV of its top at Γ too.", "Holes, whose edge lies at the zone-boundary point k = (0.5, 0, 0): 4.21 mₑ along c, 9.62 along b and 590 normal to the bc plane, with a harmonic mean of 8.73. Their band comes within 0.02 eV of that edge at Γ, where the gap counts as direct. Their density-of-states mass, that of one band with both spins which would hold as many carriers as all their valleys do, is 6.83 mₑ. At the edge's own wavevector, the next band of its spin lies 0.19 eV lower. Among the states within 0.1 eV of the edge, that vertical distance falls to zero. The other spin's edge lies about 0.81 eV lower.", "HSE06 puts a band edge in another valley, so the masses may differ from these.", "The remaining notes are on the crystal's structure and ground state.", "The magnetic order is undecided, since the lowest states are too close to rank with confidence.", "The gap depends on the order: in r²SCAN+U+rVV10 and on the same k-points, another state, with opposed spins and no net moment, has a gap that is 0.06 eV wider."], "on_the_method": {"known_error": "We have no test on magnets or on crystals of molecules or on bands as narrow as its electrons' and holes', whose masses depend strongly on the functional and the U, and whose real carriers often hop as small polarons."}}, "run_times": {"this_property": ["r²SCAN+U+rVV10 single point with band energies, 7 runs (30 atoms, 144 k-points, spin-polarised): from 21 s (bands at 1 k-point) to 51 s (bands at 320 k-points) on 16 vCPUs (AMD EPYC), summing to 4.2 min.", "BoltzTraP2, band interpolation and Boltzmann transport (30 atoms, 9 bands, 505 irreducible k-points): 21 s on 4 vCPUs (AMD EPYC).", "Together these used 69 vCPU-minutes."]}}